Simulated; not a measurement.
{"formula": "Tl3BiI4Br2", "space_group": "C2", "property": "spin–orbit splittings at the band edges", "method": {"name": "r²SCAN with spin–orbit coupling", "program": "dft", "known_error": "In our tests on 11 semiconductors with no atom heavier than tellurium, r²SCAN's split-off energies were typically 5% under the measured ones (in Carrier and Wei, arXiv:cond-mat/0403409), while its gaps are usually too narrow, and its spin splittings have had only one test against measurement (Sakano et al., arXiv:1205.3005)."}, "notes": ["The bands, and so the gap, were made self-consistent with spin–orbit coupling, with no atom moved.", "The ground state's gap with the coupling is from another run, whose band edges were sought in another way.", "Coordinates of k are in the reciprocal axes of the conventional cell.", "The remaining notes are on the crystal's structure and ground state.", "Without spin–orbit coupling, the gap in r²SCAN+rVV10 of a compound of Pb, Bi or Po can be far wider than the real one, as it is in PbTe and Bi₂Te₃.", "With spin–orbit coupling a gap in r²SCAN+rVV10 is usually too narrow, so it needn't be nearer the real one than the gap without."], "values": {"r²SCAN_gap_without_the_coupling_eV": 2.33, "r²SCAN_gap_with_the_coupling_eV": 1.47, "valence_top_at": "near k = (0.02, 0.98, −0.02)", "conduction_bottom_at": "near k = (0.17, 1, −0.12)", "valence_spin_splitting_meV": 7, "valence_spin_splitting_coefficient_α_eV_Å": 0.2, "conduction_spin_splitting_meV": 34, "conduction_spin_splitting_coefficient_α_eV_Å": 0.3}, "structure": {"cell": {"a": 8.068, "b": 14.444, "c": 7.711, "beta": 109.34}, "sites": [["Tl", "2a", 0, 0, 0], ["Tl", "2a", 0, 0.3485, 0], ["Tl", "2b", 0, 0.8522, 0.5], ["Bi", "2a", 0, 0.676, 0], ["I", "4c", 0.233, 0.6741, 0.7502], ["I", "4c", 0.2319, 0.533, 0.2665], ["Br", "4c", 0.224, 0.8181, 0.2269]], "relaxed_in": "r²SCAN+rVV10", "starting_structure": "a calculated one, made by putting other elements into a structure from the Materials Project or the Crystallography Open Database and relaxing it with the learned potential PET-OMat"}, "ground_state": {"method": "r²SCAN+rVV10", "program": "dft", "energy_above_hull_meV_per_atom": 56, "magnetic_order": "none"}, "notes_on_the_results": {"notes": ["Without the coupling, neither edge is a threefold level that lies clear of the other bands, so no split-off energy is given.", "Spins at the valence edge: the band's two branches lie 6.8 meV apart. The edge lies 0.022 Å⁻¹ from the zone-boundary point k = (0, 1, 0), where time reversal makes them meet, and 1.3 meV higher than the band there. Near that point they part by 2αk, with a linear coefficient α of 0.20 eV Å along [1 0 3], 0.15 roughly along [1 0 0], and next to nothing at right angles to both. The spins turn the opposite way to k as k goes round the point, in Dresselhaus's pattern. Their component along any one axis makes up at most 64% of their squared length, with each direction of k weighted by its splitting squared. Rashba's pattern makes up 2% of the spins' squared length, with the same weights.", "Spins at the conduction edge: the band's two branches lie 34 meV apart. The edge lies 0.144 Å⁻¹ from the zone-boundary point k = (0, 1, 0), where time reversal makes them meet, and 12 meV lower than the band there. Near that point they part by 2αk, with a linear coefficient α of 0.30 eV Å roughly along [1 0 1] and 0.13 across it. The edge's offset is partly in a direction with less splitting, and parts the levels only as 0.069 Å⁻¹ would at the largest α. The spins mix Rashba's pattern with a radial one. Their component along any one axis makes up at most 90% of their squared length, with each direction of k weighted by its splitting squared. But the spin–orbit field that splits the branches keeps less to one axis than the spins do, since they follow it more fully along some axes than along others. The field's share, which is the largest α² over the sum of α² along α's three principal axes, is 74%, and counts as the overall share. Rashba's pattern makes up 28% of the spins' squared length, with the same weights."]}, "run_times": {"this_property": ["r²SCAN single point, 2 runs (10 atoms): 14 s (3×3×3 k-mesh) and 33 s (96 k-points) on 4 vCPUs (Intel Xeon).", "r²SCAN single point with band energies (10 atoms, 3×3×3 k-mesh, bands at 80 k-points): 10 s on 16 vCPUs (AMD EPYC).", "r²SCAN single point with band energies, 2 runs (10 atoms, 3×3×3 k-mesh): 41 s (bands at 15 k-points) and 55 s (bands at 30 k-points) on 4 vCPUs (Intel Xeon).", "r²SCAN+SOC single point with band energies (10 atoms, 3×3×3 k-mesh, with a search for the band edges over many further k-points): 39 s on 16 vCPUs (AMD EPYC).", "Together these used 23 vCPU-minutes."]}}